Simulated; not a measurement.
{"formula": "Ca2NiRhSn4", "space_group": "Amm2", "property": "relaxed structure and formation energy", "method": {"name": "r²SCAN", "program": "dft", "known_error": "On alloys and other crystals with few anions or none in our tests, it missed measured formation enthalpies by 0.05 eV per atom and volumes by 1.5% on average. Its competing phases and elements may have used any of our builds. Put on one zero, their energies agreed within 0.13 meV per atom in nine of ten, but about one magnetic run in fifty ended in another state."}, "notes": ["A learned potential took the relaxation's first steps, and DFT finished it. No distortion of lower symmetry was looked for, except any that an order of spins or orbitals brings, so the crystal may be unstable against one.", "The values with spin–orbit coupling rest on a further run, with no atom moved. All the others leave it out.", "The hull is built from a list of measured and predicted phases of these elements, in the same method. Most of those were relaxed by a learned potential and then loosely by DFT, which in a few left the potential's cell as it was.", "In our tests the cohesive energies of 22 transition metals missed by 0.4 eV per atom on average, and a compound carries its elements' errors in proportion.", "The states at the Fermi level are averaged over about 0.1 eV.", "A label such as Ca1 counts that element's sites, in the structure's order.", "The formation energy is relative to fcc Ca, ferromagnetic fcc Ni, fcc Rh and grey Sn.", "Our list of phases has no other structure of this formula, so none was compared.", "r²SCAN puts grey tin, the reference for Sn, about 0.1 eV per atom too far below white tin, the metal (against the real difference in Mehl et al., arXiv:2010.07168). So a metal's formation energy can be about 0.1 eV too high for each Sn atom, as our fit to measured intermetallics also finds, with a wide scatter. That changes its energy above the hull only where elemental Sn is a competing phase."], "structure": {"cell": {"a": 7.414, "b": 4.296, "c": 11.02}, "sites": [["Ca", "2a", 0, 0, 0], ["Ca", "2b", 0.5, 0, 0.1267], ["Ni", "2a", 0, 0, 0.2733], ["Rh", "2b", 0.5, 0, 0.8525], ["Sn", "4c", 0.1988, 0, 0.7095], ["Sn", "4c", 0.2924, 0, 0.4138]], "relaxed_in": "r²SCAN", "before_relaxation": {"source": "a calculated one from the Open Quantum Materials Database", "space_group": "Amm2", "cell": {"a": 7.501, "b": 4.322, "c": 11.072}, "sites": [["Ca", "2a", 0, 0, 0], ["Ca", "2b", 0.5, 0, 0.1312], ["Ni", "2a", 0, 0, 0.2761], ["Rh", "2b", 0.5, 0, 0.8548], ["Sn", "4c", 0.1988, 0, 0.7105], ["Sn", "4c", 0.2921, 0, 0.4185]]}}, "values": {"formation_energy_eV_per_atom": -0.587, "energy_above_hull_meV_per_atom": 3, "cohesive_energy_eV_per_atom": 4.0, "band_gap_eV": 0.0, "states_at_fermi_level_per_eV_per_atom": 0.38, "unenhanced_sommerfeld_coefficient_mJ_per_K2_per_mol_of_atoms": 0.89, "density_g_per_cm3": 6.78, "volume_Å3_per_atom": 21.94, "magnetic_order": "none", "formation_energy_with_spin_orbit_eV_per_atom": -0.586, "band_gap_with_spin_orbit_eV": 0.0, "states_at_fermi_level_with_spin_orbit_per_eV_per_atom": 0.38, "dimensions_of_bonding": 3, "is_polar": true, "nearest_neighbours_Å": {"Ni–Sn": 2.66, "Rh–Sn": 2.73, "Ca–Ni": 3.01, "Ca–Rh": 3.02}, "neighbours": {"Ca1": "3 Ni (1 at 3.01 and 2 at 3.29 Å) and 10 Sn (4 at 3.20, 4 at 3.48 and 2 at 3.52 Å)", "Ca2": "3 Rh (1 at 3.02 and 2 at 3.29 Å) and 10 Sn (4 at 3.23, 2 at 3.52 and 4 at 3.53 Å)", "Ni": "6 Sn (2 at 2.66 and 4 at 2.70 Å) and 3 Ca (1 at 3.01 and 2 at 3.29 Å)", "Rh": "6 Sn at 2.73 Å and 3 Ca (1 at 3.02 and 2 at 3.29 Å)", "Sn1": "2 Ni at 2.70 Å, 1 Rh at 2.73 Å, 4 Sn (1 at 2.95, 2 at 3.19 and 1 at 3.33 Å) and 5 Ca (2 at 3.23, 2 at 3.48 and 1 at 3.52 Å)", "Sn2": "1 Ni at 2.66 Å, 2 Rh at 2.73 Å, 4 Sn (1 at 3.08, 2 at 3.19 and 1 at 3.33 Å) and 5 Ca (2 at 3.20, 1 at 3.52 and 2 at 3.53 Å)"}, "shortest_distances_of_other_pairs_Å": {"Ca–Ca": 3.96}, "lowest_mixture_of_other_formulas": [{"formula": "CaRhSn2", "space_group": "Cmcm", "share_of_atoms": 0.5, "formation_energy_eV_per_atom": -0.697, "structure_is_from": "the Materials Project"}, {"formula": "Ni6Sn5", "space_group": "C2/c", "share_of_atoms": 0.229, "formation_energy_eV_per_atom": -0.226, "structure_is_from": "our own calculations"}, {"formula": "CaSn", "space_group": "Cmcm", "share_of_atoms": 0.208, "formation_energy_eV_per_atom": -0.75, "structure_is_from": "the Materials Project"}, {"formula": "CaSn2", "space_group": "R-3m", "share_of_atoms": 0.062, "formation_energy_eV_per_atom": -0.548, "structure_is_by_analogy": true}], "energy_above_that_mixture_meV_per_atom": 3}, "notes_on_the_results": {"notes": ["The relaxed crystal is itself among the listed phases, one from OQMD.", "No lower state came from starting with parallel or opposed spins."]}, "run_times": {"relaxation_and_ground_state": ["The learned potential PET-OMat, first guess at the structure, which DFT may not use (8 atoms): 12 s on 4 vCPUs (AMD EPYC).", "r²SCAN single point, 6 runs (8 atoms): from 14 s (240 k-points, light settings) to 35 s (540 k-points) on 4 vCPUs (AMD EPYC), summing to 2.3 min.", "r²SCAN single point, 4 runs (16 atoms, spin-polarised, light settings): from 23 s (120 k-points) to 36 s (128 k-points) on 16 vCPUs (AMD EPYC), summing to 1.8 min.", "r²SCAN relaxation, 2 runs (8 atoms, 5 steps): 15 s (240 k-points) and 19 s (540 k-points) on 16 vCPUs (AMD EPYC).", "r²SCAN single point with band energies (8 atoms, 300 k-points, bands at 244 k-points): 23 s on 16 vCPUs (AMD EPYC).", "r²SCAN single point with density of states (8 atoms, 108 k-points, 864-point k-mesh for the density of states): 35 s on 4 vCPUs (AMD EPYC).", "r²SCAN+SOC single point with density of states (8 atoms, 108 k-points, 864-point k-mesh for the density of states): 38 s on 16 vCPUs (AMD EPYC).", "Together these used 67 vCPU-minutes."]}}